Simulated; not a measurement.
{"material": "amorphous Si₆₂B₂₈Ca₁₀ oxynitride with 58% N", "nominal_atomic_percent": {"B": 11.84, "Ca": 4.23, "N": 33.47, "O": 24.24, "Si": 26.22}, "how_its_cells_were_made": "The learned potential PET-MAD-S 1.6 cooled 6 melts of about 102 atoms (starting temperature 3600 to 4400 K) at 99 to 120 K/ps, with its pressure corrected to DFT's, to 45% of their starting temperature, and then to 300 K in a few ps. VASP, in r²SCAN+rVV10 without spin, then relaxed each glass's atoms and volume at 0 K. Springs kept the hot anions from pairing. So fast a quench leaves more disorder than a real glass has, and the composition may really crystallise or unmix.", "caution": "Some of these results are doubtful; see the notes after them.", "cells": 6, "density": {"method": "The volume that VASP's r²SCAN+rVV10 gave after the learned potential's quench.", "known_error": "It was 4% from the measured density (root mean square) in 45 oxide glasses and dense films.", "g_per_cm3": 2.58}, "thermal_conductivity": {"method": "Calculated by the harmonic theory of Allen and Feldman, in r²SCAN+rVV10 without spin, by our plane-wave PAW DFT code. That relaxed each cell's atoms again at its volume, to 0.003 eV/Å, and found its force constants by perturbation theory, at 500 eV and Γ. They were interpolated to 4×4×4 wavevectors, with the long-ranged forces of the Born charges. A mode's diffusivity sums its couplings to the others by the heat flux, and we gave that sum's delta function a Gaussian's standard deviation of 1.7 to 1.8 meV, which is four spacings of the lower half of the modes. The modes have Bose–Einstein statistics, and the structure is frozen at every temperature. Anharmonicity, the long free paths of sound waves, any electrons' heat and a film's interfaces are left out.", "known_error": "It usually reads low, and it failed its check on films. For about 55 bulk oxide glasses at room temperature, it gave a median 0.8 of the measured value, and 0.65 to 1.1 for eight in ten. About a quarter of those were measured as diffusivities, which we multiplied by our own heat capacities. For 19 oxide and nitride films the median was 0.8 too, but that range was 0.5 to 1.6, and it predicted the changes between one laboratory's films no better than assuming none. In–Zn and In–Ga–Zn oxides read 0.45 to 0.75, and no oxide of Hf or Zr could be checked. Other temperatures are nearly unchecked, and the cold values can be much lower still, as Si₃N₄'s was at 100 K.", "numerical_tests": "In tests on three to fourteen oxide cells each, other k-points, a higher cutoff or HSE06 moved the value at 300 K by under 2%. Twice the atoms moved Al₂O₃'s by 2%, and SiO₂'s by −1 ± 8%. VASP's force constants, with our own sum, agreed within 3% in two cells.", "at_300_k_w_per_m_k": 0.964, "its_standard_error_over_the_cells": 0.03, "by_cell_at_300_k_w_per_m_k": {"1": 1.04, "2": 0.917, "3": 0.973, "4": 0.933, "5": 1.04, "6": 0.888}, "thermal_diffusivity_at_300_k_mm2_per_s": 0.508, "by_temperature_w_per_m_k": {"100 K": 0.396, "150 K": 0.601, "200 K": 0.756, "250 K": 0.874, "300 K": 0.964, "400 K": 1.09, "500 K": 1.17, "600 K": 1.22}}, "minimum_thermal_conductivity": {"method": "Cahill and Pohl's formula, for comparison, with the speeds of sound from Voigt's averages of VASP's r²SCAN+rVV10 elastic constants. For those a learned potential proposed how the ions follow a strain.", "known_error": "For about 75 oxides and nitrides, the value at 300 K was a median 1.0 times the measured one, and 0.7 to 1.6 for eight in ten. Such cells' Young's moduli average about a fifth under the measured ones, so the speeds are probably a tenth low.", "longitudinal_and_transverse_speeds_km_per_s": [7.89, 4.47], "at_300_k_w_per_m_k": 1.4, "at_high_temperature_w_per_m_k": 1.8}, "thermodynamics": {"method": "Our harmonic sums over the same r²SCAN+rVV10 modes of our DFT code, at constant volume.", "known_error": "They weren't checked against measurements. They leave out anharmonicity, expansion, the glass transition and the configurational entropy.", "heat_capacity_j_per_g_k": {"100 K": 0.222, "150 K": 0.374, "200 K": 0.512, "250 K": 0.632, "300 K": 0.734, "400 K": 0.893, "500 K": 1.0, "600 K": 1.08}, "vibrational_entropy_at_300_k_j_per_k_and_mole_of_atoms": 11.8, "zero_point_energy_mev_per_atom": 112.0}, "vibrations": {"method": "Our sums over the same harmonic r²SCAN+rVV10 modes and Allen–Feldman diffusivities of our DFT code, with the cells pooled. A participation ratio is 1 where all atoms share a mode's energy equally.", "known_error": "They weren't checked against measurements. In four cells of various glasses, VASP's wavenumbers agreed within about 5 cm⁻¹ (root mean square). So small a cell describes the lowest band poorly, and overstates a localised mode's participation ratio.", "columns": ["per cent of the modes", "their mean diffusivity in mm²/s", "per cent of the conductivity at 300 K", "their mean participation ratio at Γ", "per cent of the infrared intensity at Γ, by the Born charges of every cell"], "by_wavenumber_per_cm": {"0 to 100": [3.1, 1.012, 10.9, 0.19, 0.3], "100 to 200": [9.9, 0.697, 23.2, 0.33, 0.9], "200 to 300": [11.4, 0.589, 21.1, 0.42, 1.5], "300 to 400": [11.7, 0.541, 17.8, 0.46, 3.2], "400 to 500": [10.5, 0.441, 11.4, 0.44, 5.0], "500 to 600": [7.6, 0.348, 5.4, 0.39, 3.8], "600 to 700": [7.7, 0.281, 3.6, 0.31, 4.5], "700 to 800": [8.0, 0.258, 2.8, 0.32, 8.9], "800 to 900": [6.7, 0.187, 1.3, 0.23, 13.5], "900 to 1000": [6.8, 0.197, 1.1, 0.2, 16.2], "1000 to 1100": [6.0, 0.206, 0.7, 0.16, 12.8], "1100 to 1200": [4.3, 0.182, 0.3, 0.12, 9.5], "1200 to 1300": [2.8, 0.192, 0.2, 0.1, 8.0], "1300 to 1400": [2.0, 0.167, 0.1, 0.07, 6.7], "1400 to 1500": [1.0, 0.122, 0.0, 0.05, 2.2], "1500 to 1600": [0.2, 0.051, 0.0, 0.03, 0.6], "1600 to 1700": [0.1, 0.034, 0.0, 0.02, 0.4], "1800 to 1900": [0.1, 0.045, 0.0, 0.02, 0.3], "1900 to 2000": [0.2, 0.044, 0.0, 0.02, 1.4], "2000 to 2100": [0.1, 0.019, 0.0, 0.02, 0.4]}}, "dielectric_response": {"method": "Perturbation theory in r²SCAN+rVV10 by our DFT code, on a shifted 2×2×2 mesh, with the ions' part from the harmonic modes at Γ. One soft mode can dominate that part in a cell, so these are medians over every cell.", "known_error": "These weren't themselves checked against measurements. In 356 oxide cells both constants were a median 2% above those of a method in VASP, whose static constant erred by about 25% against measured oxides. That one was 1.6 to 1.8 times too high for five of nine films with much La or Zr, and only 0.4 to 0.6 of the four highest measured constants, those of Nb₂O₅, SrTa₂O₆, LaLuO₃ and a bismuth borate.", "electronic_dielectric_constant": 3.16, "static_dielectric_constant": 7.13, "mean_born_charges_e": {"B": 2.03, "Ca": 2.43, "N": -2.17, "O": -1.87, "Si": 3.19}}, "notes_on_the_results": {"caution": ["In these cells, as last relaxed in r²SCAN+rVV10 by our DFT code, boron has only two neighbours within 2 Å at 7 of 72 sites. The learned potential's fast quench often leaves such atoms, which a real glass needn't have. In r²SCAN+rVV10, cells with them typically have a harmonic mode at 1,800 to 2,100 cm⁻¹, which cells without them lack."]}, "run_times": ["r²SCAN+rVV10 relaxation, perturbation theory with a field and Allen–Feldman sums in our DFT code, 6 runs (101 to 102 atoms): 347 to 454 s each on 16 vCPUs (AMD EPYC, Intel Xeon)."]}